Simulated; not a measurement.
{"material": "amorphous SiO₂/largely crystalline HfO₂ with an oxide layer of 50% Ge and 50% Tl", "family": "dipole layers between amorphous silica and largely crystalline hafnia", "design": {"dopant": "Tl", "codopant": "Ge", "share": 50}, "added_cations_1e14_per_cm2": {"Ge": 3.63, "Tl": 3.63}, "method": "Learned potentials made this structure. NEP89 quenched the two films, and PET-MAD relaxed them, and then, with every mass set to 25 u, melted the middle of the stack at 5000 K, held it at 3200 K for 4.5 ps, cooled it to 1400 K in 9 ps and then to 100 K, and relaxed it. r²SCAN at 500 eV (PAW, Γ point, dipole correction) then relaxed it for up to 12 steps, towards 0.12 eV/Å. Atoms tagged 0 stayed where the potentials put them, and those tagged 2 moved as one body. The undoped stacks' and crystalline oxides' values were calculated beforehand in the DFT code, with the same PAW files. A threshold shift is the vacuum step of a blank, which is the same stack with a layer of HfO₂, less this stack's.", "check_against_measurements": "This method missed its check: for six elements, differences between mean shifts were 0.32 V off, where 0.25 was allowed and predicting no change gives 0.44. That supports a large change's direction, and not its size. The other quantities are unchecked. No measured shift was compared for Ge. No measured shift was compared for Tl.", "limits": "There is no silicon channel, gate metal or fixed charge, and the layer was put at the interface by hand. The potentials have no explicit long-range electrostatics. PET-MAD's energies favour large dipoles more than r²SCAN's do, so it probably exaggerates differences between layers. The slab's free faces can set its gap. The melt's height is fixed by an assumed volume for each oxide, which the added thickness mostly repeats.", "note": "This is one small glass. Its step scatters from glass to glass by 0.6 to 1.2 V, depending on the layer, so only the mean of many is a prediction. A state's shares are as the DFT code divides it among the atoms, and another division would give other shares.", "zero_of_the_shifts": "The blank only adds HfO₂ to HfO₂, which should shift nothing, yet its vacuum step lies 0.26 ± 0.05 V from that of the stack with no layer, for an unknown cause. So the zero of these shifts is unsure by about that much, and those from the blank were mostly more negative than the measured ones.", "threshold_shift_of_all_cells_V": {"mean": -0.809, "standard_error": 0.084, "cells": 128, "mean_from_the_stack_with_no_layer": -0.544}, "r2SCAN": {"vacuum_step_hafnia_less_silica_eV": -1.931, "slab_gap_eV": 3.378, "highest_filled_state_shares": {"O": 0.64, "Si": 0.04, "Hf": 0.0, "Tl": 0.32, "Ge": 0.0}, "lowest_empty_state_shares": {"O": 0.38, "Si": 0.0, "Hf": 0.16, "Tl": 0.43, "Ge": 0.03}, "threshold_shift_V": 0.641, "largest_force_left_eV_per_angstrom": 0.11, "dopants": {"Ge": {"effective_coordination_number": 3.99, "oxygen_bond_angstrom": 1.747, "share_of_its_oxygens_on_Si": 0.31, "share_of_its_oxygens_on_Hf": 0.46}, "Tl": {"effective_coordination_number": 3.39, "oxygen_bond_angstrom": 2.689, "share_of_its_oxygens_on_Si": 0.29, "share_of_its_oxygens_on_Hf": 0.57}}, "Si_O_Si_bridges": 45, "oxygens_on_one_Si": 6, "O_O_bonds": 0}, "structure_from_the_learned_potentials": {"cell_angstrom": [10.5, 10.5, 29.0], "elements": "O Si O Si O O O Si Si Si Si O O O O O O O Si O O O O O O O O Si Si O O O Si Si Si Si O O O O O Si O Si Si O O Si O O O Si Si Si O O Si O O O O O O O O O O Si Si O O Si O O O Hf Hf O O O O Hf Hf O O Hf O O O Hf Hf O Hf O O O O O O Hf Hf Hf O Hf Hf O O O O O O O O O Hf Hf Hf O O O O Hf Hf O O O Hf O O Hf O Hf Hf O Hf O O O O Hf O O O O Tl O Ge O Tl O O O Ge Ge O O O Ge Tl O Tl O", "tags": "000111001000100001110011001000101100001100001110000111111100111110111110122111221122221221111121112222111211111111122221222222111121212122122222111111111111111111", "positions_angstrom": [[5.39, 8.342, 5.689], [2.246, 3.444, 5.773], [2.34, 6.485, 7.757], [2.718, 8.802, 11.311], [9.05, 5.432, 10.469], [6.945, 7.697, 12.191], [1.194, 2.421, 5.055], [0.856, 8.887, 6.271], [7.697, 4.81, 9.896], [4.861, 2.137, 6.387], [2.404, 6.354, 6.128], [0.125, 1.775, 7.38], [9.913, 9.022, 9.918], [1.341, 10.381, 5.834], [5.27, 7.155, 8.004], [6.27, 3.005, 6.399], [5.158, 4.375, 8.248], [3.677, 4.003, 10.262], [1.704, 1.051, 10.905], [4.615, 6.148, 11.839], [3.773, 2.955, 5.48], [7.704, 4.504, 8.283], [9.231, 9.017, 12.496], [5.463, 3.723, 12.22], [3.962, 6.274, 5.759], [1.108, 8.76, 7.869], [2.603, 7.919, 9.925], [6.443, 4.4, 7.252], [5.823, 9.786, 6.302], [7.312, 9.922, 5.714], [7.656, 9.904, 10.648], [1.628, 7.661, 5.533], [6.298, 2.66, 11.303], [6.476, 0.942, 13.696], [0.986, 2.712, 8.36], [5.941, 8.342, 8.86], [6.418, 5.698, 6.26], [5.719, 9.681, 7.931], [2.758, 10.365, 10.773], [1.19, 8.598, 11.933], [4.353, 1.982, 7.938], [0.433, 1.247, 5.877], [5.031, 0.62, 5.829], [8.786, 10.09, 6.266], [10.395, 9.391, 11.439], [5.332, 8.255, 10.319], [3.782, 8.586, 12.443], [1.553, 7.498, 8.77], [9.752, 8.802, 6.003], [9.444, 0.815, 5.414], [1.853, 4.984, 5.438], [4.181, 4.598, 11.733], [0.064, 5.155, 10.03], [5.828, 7.004, 11.23], [0.242, 0.486, 11.36], [2.174, 2.112, 12.022], [7.644, 9.189, 12.16], [5.491, 2.248, 9.997], [0.121, 3.906, 9.007], [8.699, 10.322, 7.882], [7.574, 8.14, 8.836], [6.548, 5.861, 10.307], [5.077, 0.956, 14.44], [0.412, 6.562, 9.369], [1.67, 1.837, 9.5], [2.088, 3.343, 7.372], [0.94, 4.798, 11.324], [8.483, 9.421, 9.265], [4.527, 3.148, 9.088], [7.608, 3.437, 10.774], [7.09, 9.93, 13.491], [5.295, 6.881, 6.402], [5.986, 9.267, 18.274], [7.748, 0.556, 23.941], [7.419, 9.306, 22.127], [4.561, 5.829, 19.766], [7.295, 0.523, 18.565], [0.806, 7.521, 20.092], [10.188, 0.561, 23.89], [4.891, 9.313, 21.931], [3.2, 9.409, 18.206], [1.996, 3.968, 18.427], [1.057, 4.056, 22.416], [2.497, 4.055, 23.943], [4.938, 7.561, 23.889], [8.893, 5.807, 23.516], [7.348, 3.799, 16.413], [7.747, 4.056, 23.945], [2.17, 2.306, 22.128], [9.83, 2.34, 19.817], [7.24, 7.647, 18.561], [5.898, 2.276, 18.297], [7.087, 3.927, 18.482], [6.012, 0.543, 20.25], [2.498, 0.556, 23.942], [1.798, 3.806, 16.335], [0.7, 9.533, 18.311], [8.762, 0.554, 20.062], [7.42, 2.308, 22.129], [3.642, 5.806, 23.517], [3.643, 9.305, 23.516], [6.307, 4.058, 22.418], [9.815, 2.317, 15.886], [9.922, 5.779, 19.924], [9.863, 9.332, 19.793], [2.17, 9.306, 22.128], [2.957, 5.87, 18.259], [6.044, 7.585, 20.274], [8.515, 6.726, 17.189], [8.643, 4.274, 19.806], [0.767, 4.087, 20.263], [5.969, 4.016, 20.258], [8.415, 2.311, 18.355], [0.232, 5.304, 18.116], [4.586, 2.308, 19.823], [1.056, 0.557, 22.417], [8.893, 2.307, 23.518], [10.188, 4.062, 23.886], [10.142, 2.314, 21.932], [8.744, 7.439, 19.929], [7.748, 7.556, 23.942], [1.057, 7.557, 22.414], [8.893, 9.306, 23.517], [2.497, 7.555, 23.94], [10.141, 9.316, 21.931], [10.141, 5.815, 21.931], [4.644, 9.324, 19.801], [0.759, 0.568, 20.342], [7.572, 0.677, 16.522], [2.052, 7.749, 18.435], [2.17, 5.805, 22.128], [2.023, 0.602, 18.746], [6.307, 7.557, 22.416], [3.475, 0.555, 20.146], [6.306, 0.556, 22.416], [6.096, 5.825, 18.34], [7.42, 5.806, 22.13], [10.188, 7.562, 23.887], [3.537, 7.603, 19.97], [3.642, 2.306, 23.518], [4.892, 2.312, 21.934], [4.937, 4.061, 23.889], [4.938, 0.558, 23.888], [4.891, 5.815, 21.933], [4.486, 3.032, 15.584], [0.436, 3.376, 13.705], [1.587, 3.679, 12.473], [8.482, 9.318, 18.276], [3.412, 9.589, 14.535], [0.707, 2.233, 18.402], [0.917, 7.441, 16.686], [7.524, 2.094, 14.263], [10.139, 6.285, 16.743], [0.356, 3.647, 15.424], [3.07, 4.464, 12.913], [6.493, 1.342, 12.123], [3.197, 2.236, 18.213], [8.047, 2.246, 15.954], [9.745, 9.759, 15.793], [9.971, 5.201, 15.375], [7.675, 5.034, 13.976], [3.485, 4.064, 19.917]]}, "structure_after_r2SCAN": {"cell_angstrom": [10.5, 10.5, 29.0], "elements": "O Si O Si O O O Si Si Si Si O O O O O O O Si O O O O O O O O Si Si O O O Si Si Si Si O O O O O Si O Si Si O O Si O O O Si Si Si O O Si O O O O O O O O O O Si Si O O Si O O O Hf Hf O O O O Hf Hf O O Hf O O O Hf Hf O Hf O O O O O O Hf Hf Hf O Hf Hf O O O O O O O O O Hf Hf Hf O O O O Hf Hf O O O Hf O O Hf O Hf Hf O Hf O O O O Hf O O O O Tl O Ge O Tl O O O Ge Ge O O O Ge Tl O Tl O", "tags": "000111001000100001110011001000101100001100001110000111111100111110111110122111221122221221111121112222111211111111122221222222111121212122122222111111111111111111", "positions_angstrom": [[5.39, 8.342, 5.689], [2.246, 3.444, 5.773], [2.34, 6.485, 7.757], [2.716, 8.815, 11.279], [9.035, 5.509, 10.401], [6.932, 7.662, 12.183], [1.194, 2.421, 5.055], [0.856, 8.887, 6.271], [7.694, 4.84, 9.884], [4.861, 2.137, 6.387], [2.404, 6.354, 6.128], [0.125, 1.775, 7.38], [9.902, 8.995, 9.905], [1.341, 10.381, 5.834], [5.27, 7.155, 8.004], [6.27, 3.005, 6.399], [5.158, 4.375, 8.248], [3.668, 3.968, 10.264], [1.679, 1.055, 10.916], [4.577, 6.134, 11.822], [3.773, 2.955, 5.48], [7.704, 4.504, 8.283], [9.222, 8.989, 12.478], [5.451, 3.727, 12.228], [3.962, 6.274, 5.759], [1.108, 8.76, 7.869], [2.637, 7.974, 9.879], [6.443, 4.4, 7.252], [5.823, 9.786, 6.302], [7.312, 9.922, 5.714], [7.644, 9.889, 10.642], [1.628, 7.661, 5.533], [6.337, 2.7, 11.318], [6.455, 0.9, 13.705], [0.986, 2.712, 8.36], [5.941, 8.342, 8.86], [6.418, 5.698, 6.26], [5.719, 9.681, 7.931], [2.752, 10.386, 10.789], [1.191, 8.588, 11.901], [4.353, 1.982, 7.938], [0.433, 1.247, 5.877], [5.031, 0.62, 5.829], [8.786, 10.09, 6.266], [10.384, 9.372, 11.424], [5.333, 8.248, 10.319], [3.774, 8.582, 12.421], [1.553, 7.498, 8.77], [9.752, 8.802, 6.003], [9.444, 0.815, 5.414], [1.853, 4.984, 5.438], [4.153, 4.576, 11.732], [0.052, 5.117, 10.082], [5.806, 6.982, 11.225], [0.219, 0.469, 11.348], [2.134, 2.073, 12.077], [7.636, 9.15, 12.145], [5.528, 2.255, 10.017], [0.121, 3.906, 9.007], [8.699, 10.322, 7.882], [7.571, 8.134, 8.823], [6.512, 5.851, 10.288], [5.003, 0.887, 14.343], [0.535, 6.522, 9.505], [1.659, 1.852, 9.521], [2.088, 3.343, 7.372], [0.747, 4.649, 11.46], [8.477, 9.413, 9.257], [4.547, 3.136, 9.094], [7.635, 3.479, 10.777], [7.048, 9.892, 13.46], [5.295, 6.881, 6.402], [5.783, 8.955, 18.585], [7.51, 0.236, 24.268], [7.181, 8.986, 22.455], [4.337, 5.508, 20.085], [7.096, 0.221, 18.852], [0.582, 7.195, 20.424], [9.95, 0.241, 24.218], [4.653, 8.992, 22.259], [3.002, 9.094, 18.541], [1.784, 3.645, 18.746], [0.819, 3.736, 22.744], [2.259, 3.735, 24.27], [4.7, 7.241, 24.217], [8.655, 5.486, 23.844], [7.206, 3.5, 16.735], [7.509, 3.736, 24.272], [1.932, 1.986, 22.456], [9.621, 2.032, 20.141], [7.023, 7.327, 18.872], [5.695, 1.964, 18.605], [6.884, 3.61, 18.804], [5.8, 0.232, 20.558], [2.26, 0.235, 24.27], [1.641, 3.541, 16.659], [0.493, 9.213, 18.654], [8.537, 0.237, 20.361], [7.182, 1.987, 22.457], [3.404, 5.485, 23.845], [3.405, 8.984, 23.844], [6.069, 3.738, 22.745], [9.712, 2.071, 16.086], [9.708, 5.461, 20.255], [9.637, 9.017, 20.113], [1.932, 8.986, 22.456], [2.75, 5.558, 18.604], [5.826, 7.274, 20.59], [8.298, 6.397, 17.488], [8.414, 3.977, 20.141], [0.543, 3.772, 20.591], [5.746, 3.695, 20.576], [8.221, 2.012, 18.684], [-0.014, 4.935, 18.43], [4.378, 1.989, 20.141], [0.818, 0.236, 22.744], [8.655, 1.987, 23.846], [9.95, 3.741, 24.214], [9.904, 1.993, 22.26], [8.522, 7.115, 20.232], [7.51, 7.236, 24.269], [0.819, 7.236, 22.742], [8.655, 8.986, 23.844], [2.259, 7.235, 24.268], [9.903, 8.995, 22.258], [9.903, 5.495, 22.259], [4.439, 9.012, 20.119], [0.53, 0.252, 20.668], [7.434, 0.435, 16.799], [1.848, 7.443, 18.783], [1.932, 5.485, 22.455], [1.817, 0.285, 19.083], [6.069, 7.236, 22.744], [3.256, 0.238, 20.486], [6.068, 0.236, 22.743], [5.881, 5.505, 18.659], [7.182, 5.485, 22.458], [9.95, 7.241, 24.215], [3.319, 7.292, 20.31], [3.404, 1.985, 23.846], [4.654, 1.992, 22.261], [4.699, 3.74, 24.217], [4.7, 0.238, 24.216], [4.653, 5.495, 22.26], [4.335, 2.669, 15.864], [0.551, 3.236, 13.941], [1.547, 3.616, 12.588], [8.278, 9.002, 18.57], [3.317, 9.562, 14.444], [0.497, 1.916, 18.732], [0.697, 7.108, 17.064], [7.455, 1.948, 14.5], [9.928, 5.942, 17.064], [0.264, 3.405, 15.642], [3.032, 4.454, 12.905], [6.648, 1.433, 12.188], [2.992, 1.914, 18.542], [7.945, 1.984, 16.199], [9.523, 9.36, 16.171], [9.807, 4.918, 15.647], [7.335, 4.886, 14.479], [3.263, 3.742, 20.243]]}, "run_times": ["melt and quench of 2 cells with the learned potential PET-MAD, 64 runs (162 atoms): 2,270 to 5,699 s each on 4 vCPUs (AMD EPYC, Intel Xeon).", "r²SCAN relaxation, 128 runs (162 atoms): 89 to 699 s each on 16 vCPUs (AMD EPYC, Intel Xeon).", "HSE06 single point, 4 runs (162 atoms): 408 to 1,136 s each on 16 vCPUs (AMD EPYC, Intel Xeon)."]}